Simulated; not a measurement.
{"series": "dissociative adsorption, as the crystal changes (reaction: SiH₂Cl₂(g) → SiH₂Cl* + Cl*; face: (001)-2×1; cover of the other sites: none; site: whichever two nearby dimer atoms give the lowest path)", "what_changes": "the crystal", "about": "These values are gathered from the members' own records, and the series may have further members that aren't given here. A pair of members is compared in the methods that have both. The methods disagree on it if two put it in opposite orders, each by more than any stated margin, and it's otherwise too close to tell if one is within that margin. Signs are counted likewise. A percentage is null where the mean size is within the margin. Agreement between methods doesn't show that they're right.", "quantities": [{"quantity": "the adsorption energy, in eV", "methods_and_checks": ["Plane-wave PAW DFT on slabs in the DFT code, with no zero-point terms. A learned potential proposed the structures, r²SCAN+rVV10 converged them, and any other method is a single point on those. This sort of step missed our check against measurements. Against 3 measured activation energies of hydrides' and HCl's sticking on Si(001) and Ge(001), with zero-point terms added and the lowest of our mechanisms for each, r²SCAN+rVV10 was off by 0.33 eV on average (98% of their mean size), and too low in each. On the same structures the error was 0.26 eV (77%) in HSE06-D3(BJ), 0.21 eV (62%) in rev-vdW-DF2, 0.19 eV (57%) in RPBE. An apparent activation energy of sticking is only a rough measure of the saddle's energy from the gas. RPBE has no dispersion term, so can put a state that dispersion binds, as it does a large adsorbed molecule, far too high. The methods' agreement is therefore also counted without it."], "members": [{"member": "Ge, at whichever two nearby dimer atoms give the lowest path (bare Ge and bare Ge)", "r²SCAN+rVV10": -0.53, "HSE06-D3(BJ)": -0.72, "rev-vdW-DF2": -0.44, "RPBE": 0.39}, {"member": "Si, at whichever two nearby dimer atoms give the lowest path (bare Si and bare Si)", "note": "Its own record lists a doubt.", "r²SCAN+rVV10": -0.46, "HSE06-D3(BJ)": -0.59, "rev-vdW-DF2": -0.43, "RPBE": 0.08}], "agreement": {"margin": 0.03, "all methods but RPBE": {"on_each_member's_sign": {"agree": 2, "disagree": 0}, "on_each_pair's_order": {"agree": 0, "disagree": 0, "too_close_to_tell": 1}}, "all methods": {"on_each_member's_sign": {"agree": 0, "disagree": 2}, "on_each_pair's_order": {"agree": 0, "disagree": 1}}, "HSE06-D3(BJ) against r²SCAN+rVV10": {"on_each_member's_sign": {"agree": 2, "disagree": 0}, "on_each_pair's_order": {"agree": 1, "disagree": 0}, "mean_difference": -0.16, "mean_absolute_difference_as_percent_of_the_mean_size": 32.3, "mean_absolute_difference_in_changes_between_members_as_percent_of_their_mean_size": 85.7}, "rev-vdW-DF2 against r²SCAN+rVV10": {"on_each_member's_sign": {"agree": 2, "disagree": 0}, "on_each_pair's_order": {"agree": 0, "disagree": 0, "too_close_to_tell": 1}, "mean_difference": 0.06, "mean_absolute_difference_as_percent_of_the_mean_size": 12.1, "mean_absolute_difference_in_changes_between_members_as_percent_of_their_mean_size": 85.7}, "RPBE against r²SCAN+rVV10": {"on_each_member's_sign": {"agree": 0, "disagree": 2}, "on_each_pair's_order": {"agree": 0, "disagree": 1}, "mean_difference": 0.73, "mean_absolute_difference_as_percent_of_the_mean_size": 147.5, "mean_absolute_difference_in_changes_between_members_as_percent_of_their_mean_size": 542.9}}}, {"quantity": "the reaction energy, in eV", "methods_and_checks": ["Plane-wave PAW DFT on slabs in the DFT code, with no zero-point terms. A learned potential proposed the structures, r²SCAN+rVV10 converged them, and any other method is a single point on those. This sort of step missed our check against measurements. Against 3 measured activation energies of hydrides' and HCl's sticking on Si(001) and Ge(001), with zero-point terms added and the lowest of our mechanisms for each, r²SCAN+rVV10 was off by 0.33 eV on average (98% of their mean size), and too low in each. On the same structures the error was 0.26 eV (77%) in HSE06-D3(BJ), 0.21 eV (62%) in rev-vdW-DF2, 0.19 eV (57%) in RPBE. An apparent activation energy of sticking is only a rough measure of the saddle's energy from the gas. RPBE has no dispersion term, so can put a state that dispersion binds, as it does a large adsorbed molecule, far too high. The methods' agreement is therefore also counted without it."], "members": [{"member": "Ge, at whichever two nearby dimer atoms give the lowest path (bare Ge and bare Ge)", "r²SCAN+rVV10": -1.53, "HSE06-D3(BJ)": -1.7, "rev-vdW-DF2": -1.24, "RPBE": -0.64}, {"member": "Si, at whichever two nearby dimer atoms give the lowest path (bare Si and bare Si)", "note": "Its own record lists a doubt.", "r²SCAN+rVV10": -2.38, "HSE06-D3(BJ)": -2.53, "rev-vdW-DF2": -2.2, "RPBE": -1.54}], "agreement": {"margin": 0.03, "all methods but RPBE": {"on_each_member's_sign": {"agree": 2, "disagree": 0}, "on_each_pair's_order": {"agree": 1, "disagree": 0}}, "all methods": {"on_each_member's_sign": {"agree": 2, "disagree": 0}, "on_each_pair's_order": {"agree": 1, "disagree": 0}}, "HSE06-D3(BJ) against r²SCAN+rVV10": {"on_each_member's_sign": {"agree": 2, "disagree": 0}, "on_each_pair's_order": {"agree": 1, "disagree": 0}, "mean_difference": -0.16, "mean_absolute_difference_as_percent_of_the_mean_size": 8.2, "mean_absolute_difference_in_changes_between_members_as_percent_of_their_mean_size": 2.4}, "rev-vdW-DF2 against r²SCAN+rVV10": {"on_each_member's_sign": {"agree": 2, "disagree": 0}, "on_each_pair's_order": {"agree": 1, "disagree": 0}, "mean_difference": 0.235, "mean_absolute_difference_as_percent_of_the_mean_size": 12.0, "mean_absolute_difference_in_changes_between_members_as_percent_of_their_mean_size": 12.9}, "RPBE against r²SCAN+rVV10": {"on_each_member's_sign": {"agree": 2, "disagree": 0}, "on_each_pair's_order": {"agree": 1, "disagree": 0}, "mean_difference": 0.865, "mean_absolute_difference_as_percent_of_the_mean_size": 44.2, "mean_absolute_difference_in_changes_between_members_as_percent_of_their_mean_size": 5.9}}}]}